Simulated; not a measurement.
{"formula": "BaGaSb", "space_group": "P3m1", "property": "Raman spectrum", "method": {"name": "harmonic modes at Γ, from force constants by displacements in r²SCAN+rVV10, and Born charges and Raman tensors by perturbation theory in r²SCAN, with Placzek's formula for a powder's areas at 532 nm and 300 K, off resonance", "program": "The DFT code, with our own scripts for the modes, their symmetries and their areas", "known_error": "In our tests on 40 insulators, half of 110 measured Raman lines were met within 1.4%, and nine in ten within 7%."}, "notes": ["Strongest means of largest area. Widths aren't calculated, and a narrow line may stand taller.", "Only a few kinds of bond are examined in naming a mode's motion, so it may also stretch others.", "Stability away from Γ wasn't calculated.", "The values leave out spin–orbit coupling."], "caution": "Some of these results are doubtful; see the notes after them.", "values": {"lines_allowed_by_symmetry": 4, "strongest_line_cm-1": null, "strongest_line_percent_of_area": null, "strongest_line_efficiency_1e-9_per_cm_per_sr": null, "total_efficiency_1e-9_per_cm_per_sr": null, "lines": [{"frequency_cm-1": 99, "symmetry": "E", "area_percent_of_strongest": null, "kinetic_energy_and_motion": "Ba 56%, Sb 39%"}, {"frequency_cm-1": 108, "symmetry": "A1", "area_percent_of_strongest": null, "kinetic_energy_and_motion": "Ba 55%, Sb 42%"}, {"frequency_cm-1": 155, "symmetry": "A1", "area_percent_of_strongest": null, "kinetic_energy_and_motion": "Ga 76%, Sb 21%"}, {"frequency_cm-1": 166, "symmetry": "E", "area_percent_of_strongest": null, "kinetic_energy_and_motion": "Ga 74%, Sb 24%; stretches Ga–Sb"}], "optical_modes_by_where_symmetry_allows_them": {"Raman and infrared": "2A1 + 2E"}, "mean_electronic_permittivity": 20.23}, "structure": {"cell": {"a": 4.557, "c": 5.302}, "sites": [["Ba", "1a", 0, 0, 0], ["Ga", "1b", "1/3", "2/3", 0.3628], ["Sb", "1c", "2/3", "1/3", 0.5585]], "relaxed_in": "r²SCAN+rVV10", "starting_structure": "a calculated one from the Alexandria database"}, "ground_state": {"method": "r²SCAN+rVV10", "program": "dft", "energy_above_hull_meV_per_atom": 60, "magnetic_order": "none"}, "notes_on_the_results": {"notes": ["In r²SCAN+rVV10 the crystal has almost no gap, so any laser would be in resonance. So the lines' areas are unsettled, and nothing that rests on them counts as a value.", "By the unsettled areas, the line of largest area, at 155 cm⁻¹ and of symmetry A1, has an efficiency of 94932 × 10⁻⁹ per cm and steradian, and 77% of the area of all the transverse lines. Together, they have 123766 × 10⁻⁹ per cm and steradian.", "In the vibration at 155 cm⁻¹, with the largest move of an atom taken as 0.1 Å, the first-order changes of length include +0.05 Å for Ga–Sb (2.83 Å long) and −0.02 to +0.02 Å for Ba–Sb (3.52 to 3.96 Å long).", "With a least direct gap of only 0.75 eV in r²SCAN+rVV10, the Raman strengths are rough, and in our test a gap of 1.2 eV gave ZnO the wrong strongest line. They grow fast as a gap narrows, so any error in the gap shows in them, and a laser of 2.33 eV that is near the real gap, or above it, gives other strengths, by resonance.", "Polar modes are given at their transverse frequencies, with only the Raman area that is scattered within about 15 cm⁻¹ of those. Their longitudinal and oblique waves scatter at other frequencies, up to 174 cm⁻¹, and are left out of the lines, the total and the shares.", "The remaining notes are on the crystal's structure and ground state.", "In r²SCAN+rVV10, a gap as narrow as this crystal's is often half the real one, or less."]}, "run_times": {"this_property": ["r²SCAN+rVV10 finite-difference Γ-point phonons with their ground state (3 atoms, 448 k-points): 15 s on 16 vCPUs (AMD EPYC).", "r²SCAN DFPT permittivity and Born charges with their ground state (3 atoms, 448 k-points, further k-points of its own for the field's response): 67 s on 4 vCPUs (AMD EPYC).", "r²SCAN DFPT Raman tensors and χ⁽²⁾ with their ground state (3 atoms, 5×5×5 k-mesh, 648-point k-mesh for the density and further k-points of its own for the field's response): 4.2 min on 16 vCPUs (AMD EPYC).", "Together these used 75 vCPU-minutes."]}}